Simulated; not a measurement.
{"formula": "Y2Zr3Ga4", "space_group": "P2_1/c", "property": "electric field gradients and quadrupole couplings", "method": {"name": "r²SCAN", "program": "dft", "known_error": "In our tests on 74 crystals, none a known magnet or with a U, 83 quadrupole couplings lay typically 10% from the measured ones, but small ones can be far off, and in four salts with nearly degenerate d orbitals Fe's Mössbauer splittings were mostly 1.6 to 3 times too large."}, "notes": ["The gradients are for atoms at rest. Vzz is the tensor's principal value of largest size. A coupling is the size of eQVzz/h, for the isotope's tabulated quadrupole moment Q (Stone, IAEA, INDC(NDS)-0833, 2021). A site's number counts its element's sites in the structure's order.", "The gradients are those of the magnetic state, whose order, uneven filling of the orbitals or slight distortion can give a site a gradient or an asymmetry that the structure's symmetry forbids. Where it makes a site's atoms differ, the largest is given. An NQR line leaves out the hyperfine field of that order, which would split it.", "The remaining notes are on the crystal's structure and ground state.", "r²SCAN can give a metal moments that are too large, or that the real one lacks, and can choose the wrong order."], "caution": "Some of these results are doubtful; see the notes after them.", "values": {"sites": {"Y": {"Vzz_1e21_V_per_m2": 3.37, "asymmetry": 0.36}, "Zr1": {"Vzz_1e21_V_per_m2": 4.9, "asymmetry": 0.35, "isotope": "91Zr", "quadrupole_coupling_size_MHz": 20.9, "highest_NQR_line_MHz": 6.12}, "Zr2": {"Vzz_1e21_V_per_m2": -2.86, "asymmetry": 0.94, "isotope": "91Zr", "quadrupole_coupling_size_MHz": 12.2, "highest_NQR_line_MHz": 3.25}, "Ga1": {"Vzz_1e21_V_per_m2": 4.38, "asymmetry": 0.99, "isotope": "69Ga", "quadrupole_coupling_size_MHz": 18.1, "highest_NQR_line_MHz": 10.4}, "Ga2": {"Vzz_1e21_V_per_m2": -4.43, "asymmetry": 0.43, "Vzz_axis": "at 77° to its shortest bond (to Ga)", "isotope": "69Ga", "quadrupole_coupling_size_MHz": 18.3, "highest_NQR_line_MHz": 9.44}}}, "structure": {"cell": {"a": 7.515, "b": 7.54, "c": 7.25, "beta": 107.69}, "sites": [["Y", "4e", 0.3085, 0.1736, 0.4288], ["Zr", "2a", 0, 0, 0], ["Zr", "4e", 0.2504, 0.6808, 0.2514], ["Ga", "4e", 0.006, 0.1212, 0.627], ["Ga", "4e", 0.4209, 0.5352, 0.6334]], "relaxed_in": "r²SCAN", "starting_structure": "a calculated one from the Alexandria database"}, "ground_state": {"method": "r²SCAN", "program": "dft", "energy_above_hull_meV_per_atom": 6, "magnetic_order": "ferromagnetic"}, "notes_on_the_results": {"notes": ["By Löwdin's projections, Ga1's p orbital along the axis of Vzz holds 0.82 electrons, and the two across it 0.92 each on average; Ga2's p orbital along the axis of Vzz holds 0.94 electrons, and the two across it 0.86 each on average. These counts move charge from anions to cations, so they compare only between sites with like neighbours, and to about 0.03 electron. In our tests an imbalance of under 0.2 electron followed the gradient poorly.", "At Y, Zr1 and Zr2, a coarser mesh of k-points may change the gradient by up to a quarter, or by 0.04 × 10²¹ V/m² where it is small.", "Where the asymmetry is near 1, Vzz's sign and axis say little."]}, "run_times": {"this_property": ["r²SCAN single point with electric field gradients, 2 runs (18 atoms, spin-polarised): 90 s (240 k-points) and 3.5 min (504 k-points) on 16 vCPUs (AMD EPYC).", "r²SCAN single point (18 atoms, 240 k-points, spin-polarised): 2.5 min on 16 vCPUs (AMD EPYC).", "Together these used 2.0 vCPU-hours."]}}